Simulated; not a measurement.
{"formula": "GeAsSe", "space_group": "Pnna", "property": "a dopant's or impurity's charge states, levels and formation energy", "of": {"defect": "interstitial Au"}, "series": ["Guests between the atoms in GeAsSe (Pnna)", "Au between the atoms in different crystals"], "results": {"r²SCAN+rVV10": {"method": {"name": "r²SCAN+rVV10 supercell at one k-point, searched from several starting structures in PBEsol, corrected for its size, and set against HSE06's band edges, with the energies of the states that are stable or nearly so from a larger supercell of 96 atoms", "program": "VASP 6.6.1 for the supercells and the alignment of the band edges, and our DFT code for the host's permittivities, gap in HSE06 and competing phases, with our own scripts for the search, the relaxations and the size correction", "known_error": "As it's run here, against 10 measured levels of interstitials (all in Si or Ge), this method was 0.08 eV off on average, or 7% of the gap (18% at worst), where guessing mid-gap is 27% off. Any that it didn't find in the gap (2) count as at its edge. That passed our mark. As it's run here, against 33 measured levels of 4d and 5d metals on a site (21 in Si or Ge), this method was 0.18 eV off on average, or 14% of the gap (35% at worst), and mostly too high, where guessing mid-gap is 26% off. Any that it didn't find in the gap (5) count as at its edge. That passed our mark. The tests of the method as it's run here weren't blind: the calculation, and our rules for which values count, were refined after results on those cases had been seen, though nothing was fitted to them. Formation energies were checked only for 8 interstitial 3d metals in Si, and were 0.43 eV (16%) from measured ones on average, and mostly too low.", "formation_energies": "They are VASP's, all raised by 0.02 eV, which is our DFT code's difference from it on single points at a charge of +1, each with its own elements. That is because VASP's PAW files here are lighter."}, "values": {"host_band_gap_in_HSE06_eV": 2.27, "stable_charges": [1, -1], "further_charges_may_be_stable": true, "transition_levels": [{"charges": "+1/-1", "above_valence_band_eV": 1.83, "below_conduction_band_eV": 0.44}], "formation_energy_with_fermi_level_at_valence_band_top_eV": {"+3": 0.3, "+2": 0.13, "+1": -0.21, "0": 1.92, "-1": 3.44}, "formation_energy_with_fermi_level_in_mid_gap_eV": 0.93, "growth_for_these_energies": {"favours_the_defect": "most", "chemical_potentials_from_elements_at_0_K_eV": {"Au": -0.03}, "in_equilibrium_with": ["solid AuAs₂ (structure by analogy)", "solid AuGeAs from our own calculations", "solid GeSe₂ from the Materials Project"]}}, "bader_charges": {"method": "Bader's partition of r²SCAN+rVV10's density in our DFT code, on VASP's structures and spins, in units of e. They are usually much smaller than formal charges.", "by_the_cell's_charge": {"+1": {"guest": -0.08, "nearest_neighbours": [{"element": "As", "count": 2, "mean_charge": -0.15, "in_the_perfect_crystal": -0.15}, {"element": "Se", "count": 1, "mean_charge": -0.43, "in_the_perfect_crystal": -0.56}]}, "−1": {"guest": -0.3, "nearest_neighbours": [{"element": "Ge", "count": 1, "mean_charge": 0.59, "in_the_perfect_crystal": 0.72}, {"element": "As", "count": 2, "mean_charge": -0.05, "in_the_perfect_crystal": -0.15}, {"element": "Se", "count": 1, "mean_charge": -0.59, "in_the_perfect_crystal": -0.55}]}, "−2": {"guest": -0.01, "nearest_neighbours": [{"element": "Se", "count": 2, "mean_charge": -0.47, "in_the_perfect_crystal": -0.56}]}}}, "second_code": {"method": "Our DFT code repeated the stable states in r²SCAN+rVV10 as single points on VASP's structures and spins, with its own PAW files and its own energies of the elements. It then searched each for a lower electronic state, with the spin free and the atoms held. The structures, the band edges, any change in a larger supercell and any hydrogen-like estimate are taken from the first calculation, so those aren't checked.", "levels_above_valence_band": {"(+1/−1)": {"VASP_eV": 1.83, "dft_eV": 1.83, "difference_as_percent_of_the_gap": 0.1}}, "formation_energy_from_the_elements_in_mid_gap": {"dft_eV": 0.9, "difference_as_percent": 2.4}, "search_by_charge": {"+1": "It found no state more than 0.05 eV lower.", "−1": "It found no state more than 0.05 eV lower.", "−2": "It found no state more than 0.05 eV lower."}}}, "HSE06": {"method": {"name": "HSE06 supercell at one k-point, with the atoms relaxed from where r²SCAN+rVV10 left them after a search in PBEsol, and corrected for its size, with r²SCAN+rVV10's changes of energy in a larger supercell of 96 atoms", "program": "Our DFT code, after the semilocal runs in VASP 6.6.1, with our own scripts for the search, the relaxations and the size correction", "known_error": "As it's run here, against 9 measured levels of interstitials (all in Si or Ge), this method was 0.13 eV off on average, or 12% of the gap (28% at worst), where guessing mid-gap is 26% off. Any that it didn't find in the gap (2) count as at its edge. That missed our pass mark, since it lacked over a fifth of the levels. It gave no value for 1 more. As it's run here, against 33 measured levels of 4d and 5d metals on a site (21 in Si or Ge), this method was 0.12 eV off on average, or 10% of the gap (32% at worst), and mostly too high, where guessing mid-gap is 26% off. Any that it didn't find in the gap (6) count as at its edge. That passed our mark. The tests of the method as it's run here weren't blind: the calculation, and our rules for which values count, were refined after results on those cases had been seen, though nothing was fitted to them."}, "values": {"host_band_gap_eV": 2.29, "stable_charges": [1, -1], "further_charges_may_be_stable": true, "transition_levels": [{"charges": "+1/-1", "above_valence_band_eV": 1.94, "below_conduction_band_eV": 0.35}]}}, "DD-RSH-CAM": {"method": {"name": "DD-RSH-CAM supercell at one k-point, with the atoms relaxed from where r²SCAN+rVV10 left them after a search in PBEsol, and corrected for its size, with r²SCAN+rVV10's changes of energy in a larger supercell of 96 atoms", "program": "Our DFT code, after the semilocal runs in VASP 6.6.1, with our own scripts for the search, the relaxations and the size correction", "known_error": "As it's run here, against 9 measured levels of interstitials (all in Si or Ge), this method was 0.23 eV off on average, or 20% of the gap (54% at worst), and mostly too high, where guessing mid-gap is 26% off. Any that it didn't find in the gap (2) count as at its edge. That missed our pass mark, since it lacked over a fifth of the levels. It gave no value for 1 more. As it's run here, against 31 measured levels of 4d and 5d metals on a site (21 in Si or Ge), this method was 0.17 eV off on average, or 13% of the gap (32% at worst), and mostly too high, where guessing mid-gap is 25% off. Any that it didn't find in the gap (6) count as at its edge. That passed our mark. It gave no value for 2 more. The tests of the method as it's run here weren't blind: the calculation, and our rules for which values count, were refined after results on those cases had been seen, though nothing was fitted to them."}, "values": {"host_band_gap_eV": 2.46, "stable_charges": [1, -1], "further_charges_may_be_stable": true, "transition_levels": [{"charges": "+1/-1", "above_valence_band_eV": 2.06, "below_conduction_band_eV": 0.4}]}}}, "formation_energy_from_the_elements_in_mid_gap": {"about": "The guest comes from its element at 0 K, and any atom that it replaces returns to its own, so no compound limits their chemical potentials. The Fermi level is in the middle of HSE06's gap, and each method has its own lowest charge there. The elements have r²SCAN's structures and magnetic orders in each method, but for weak moments and moves worth under 0.05 eV, and any change that r²SCAN found in a larger supercell is added in each. Unless it's noted otherwise, the r²SCAN and rev-vdW-DF2 values are VASP's, shifted by our DFT code's difference from it on single points in r²SCAN. The HSE06 value comes from the same code and supercells as its levels, with no dispersion forces. The rev-vdW-DF2 value comes from single points in VASP on r²SCAN's structures and spins, at each charge within 0.5 eV of the lowest in r²SCAN. HSE06's and rev-vdW-DF2's formation energies haven't been checked against measurements.", "r²SCAN+rVV10": {"program": "VASP, shifted towards our DFT code", "charge": 1, "energy_eV": 0.9}, "HSE06": {"program": "our DFT code", "charge": 1, "energy_eV": 0.77, "by_charge_with_fermi_level_at_valence_band_top_eV": {"+1": -0.37, "−1": 3.5}}, "rev-vdW-DF2": {"program": "VASP, shifted towards our DFT code", "charge": 1, "energy_eV": 0.84}, "agreement": {"on_the_sign": "they agree", "spread_eV": 0.13, "spread_as_percent_of_the_mean_size": 16}}, "explaining_quantities": {"about": "These are for the first supercell, and the charges that came out stable, except those whose energy is only an estimate. Each functional relaxes from the last one's structure, and stops once it's predicted to gain under 8 meV more (16 in r²SCAN, after its first step), so distances may be a few hundredths of an Å off its own minimum, or still the last one's. One k-point can split bonds that should be equal, by as much as 6% for a soft centre in a narrow gap, and so a splitting of that size doesn't show a real distortion. A guest's move off its site may be false too. Orbitals are Kohn–Sham ones at the supercell's one k-point, which misses the band edges, and count from that functional's own valence-band top with no correction for the cell's charge, so they aren't transition levels. The nearest atoms needn't all be bonded.", "host_band_edges_on_r²SCAN+rVV10's_structure_with_the_mean_potentials_aligned": {"r²SCAN+rVV10": {"valence_band_top_eV": 0.0, "conduction_band_bottom_eV": 1.8}, "HSE06": {"valence_band_top_eV": -0.23, "conduction_band_bottom_eV": 2.04}}, "host_static_permittivity_in_r²SCAN_principal_values": [7.4, 12.0, 12.9], "r²SCAN+rVV10": {"moments_and_shares": "within VASP's atomic spheres", "by_charge": {"+1": {"nearest_atoms_Å": {"As": [2.47, 2.48], "Se": [2.53, 3.02]}, "largest_move_of_a_host_atom_Å": 0.5, "the_cell's_moment_μB": 0, "highest_filled_orbital": {"eV": -0.04, "percent_on_the_guest": 9}, "lowest_empty_orbital": {"eV": 1.85, "percent_on_the_guest": 8}}, "-2": {"is_settled": false, "nearest_atoms_Å": {"Se": [2.42, 2.42, 3.07, 3.1]}, "largest_move_of_a_host_atom_Å": 0.46, "the_cell's_moment_μB": 1, "moment_on_the_guest_μB": 0.0, "highest_filled_orbital": {"eV": 1.27, "percent_on_the_guest": 1}, "lowest_empty_orbital": {"eV": 1.52, "percent_on_the_guest": 1}}}}, "HSE06": {"moments_and_shares": "Hirshfeld's and Voronoi's, in our DFT code", "by_charge": {"+1": {"nearest_atoms_Å": {"As": [2.48, 2.5], "Se": [2.54, 3.02]}, "largest_move_of_a_host_atom_Å": 0.5, "the_cell's_moment_μB": 0, "highest_filled_orbital": {"eV": -0.07, "percent_on_the_guest": 6}, "lowest_empty_orbital": {"eV": 2.37, "percent_on_the_guest": 6}}}}, "DD-RSH-CAM": {"moments_and_shares": "Hirshfeld's and Voronoi's, in our DFT code", "by_charge": {"+1": {"nearest_atoms_Å": {"As": [2.49, 2.51], "Se": [2.56, 3.02]}, "largest_move_of_a_host_atom_Å": 0.52, "the_cell's_moment_μB": 0, "highest_filled_orbital": {"eV": -0.09, "percent_on_the_guest": 5}, "lowest_empty_orbital": {"eV": 2.56, "percent_on_the_guest": 6}}, "-2": {"is_settled": false, "nearest_atoms_Å": {"Se": [2.42, 2.42, 3.09, 3.11]}, "largest_move_of_a_host_atom_Å": 0.47, "the_cell's_moment_μB": 1, "moment_on_the_guest_μB": 0.01, "highest_filled_orbital": {"eV": 1.5, "percent_on_the_guest": 0}, "lowest_empty_orbital": {"eV": 2.14, "percent_on_the_guest": 1}}}}}, "structure": {"host": {"relaxed_in": "r²SCAN+rVV10", "relaxed_by": "our DFT code", "cell": {"a": 5.086, "b": 10.189, "c": 11.909}, "sites": [["Ge", "4c", 0.25, 0, 0.2344], ["Ge", "4d", 0.7054, 0.25, 0.25], ["As", "8e", 0.0785, 0.5855, 0.8689], ["Se", "8e", 0.0714, 0.6565, 0.3899]], "starting_structure": "a measured one from the Crystallography Open Database"}, "defect_in_r²SCAN+rVV10": {"supercell_vectors_Å": [[10.172, 0.0, 0.0], [0.0, 10.189, 0.0], [0.0, 0.0, 11.909]], "the_16_nearest_atoms_from_the_guest_by_charge_Å": {"+1": [["As", -1.72, 0.94, 1.5], ["As", 0.68, 1.01, -2.16], ["Se", 1.22, -2.02, 0.93], ["Se", -1.78, -1.62, -1.83], ["As", 1.57, 2.62, 1.23], ["Ge", 0.0, 1.84, 2.98], ["As", -1.01, 2.75, -2.07], ["Ge", -0.37, -0.72, -3.53], ["Ge", 2.36, -0.78, 2.68], ["As", 3.36, 0.93, 1.22], ["Ge", -2.91, -0.78, 2.71], ["Se", 3.39, -1.65, -1.72], ["Ge", -0.04, -3.34, 2.47], ["Se", 0.82, 0.06, 4.28], ["As", -3.44, 2.65, 1.2], ["Se", -4.24, -1.68, 0.96]], "-1": [["As", 1.91, 0.75, -1.28], ["As", -1.98, -1.06, -0.93], ["Ge", -1.27, -0.82, 2.08], ["Se", -0.84, 1.66, 2.22], ["Se", 1.13, -1.49, 2.44], ["Ge", 2.12, -2.59, 0.6], ["Ge", -2.47, 2.42, 0.65], ["Ge", 2.65, 2.41, 0.35], ["As", 3.4, -1.13, -0.92], ["Se", 0.6, -3.52, -0.99], ["As", -3.61, 0.76, -0.77], ["Se", -1.22, 3.48, -1.09], ["As", 0.72, -0.92, -3.87], ["Ge", -2.99, -2.7, 0.62], ["As", -1.04, 0.81, -3.94], ["As", 1.52, 4.02, 1.88]], "-2, not settled": [["Se", -0.71, 1.69, 1.58], ["Se", 0.79, -1.73, -1.5], ["Se", 2.32, 1.43, -1.42], ["Se", -2.21, -1.54, 1.54], ["Ge", 1.49, -0.04, -3.11], ["Ge", -1.36, -0.03, 3.17], ["Se", -2.87, 1.5, -1.31], ["Se", 2.93, -1.53, 1.48], ["Ge", -1.09, -2.6, -2.88], ["Ge", 1.3, 2.44, 2.93], ["Ge", -1.4, 2.5, -2.87], ["Ge", 1.45, -2.56, 3.03], ["As", -0.31, 4.09, -1.34], ["As", 0.38, -4.13, 1.49], ["As", -0.34, 0.94, -4.44], ["Ge", -3.72, -0.09, -2.86]]}}}, "notes": {"on all the methods": ["Charges from +3 to −2 were calculated, in a supercell of 48 atoms whose images lie 10.2 Å apart. There, at one mean-value k-point, away from Γ, VASP relaxed 217 defect structures with PBEsol, and then, with r²SCAN+rVV10, the best at each charge that the defect held. A relaxation stops, often at its first step in the second functional, once it is predicted to gain under 4 meV more in the first or 8 meV in the second (16 after its first step), and that gain is counted. One that runs out of steps may have up to 50 meV left. The size correction (after Kumagai and Oba) uses a static permittivity of 7.4 to 12.9 by axis. Of the structures in PBEsol, 144 began from random places, at charges of +3, +2, +1, 0, −1 and −2, and 32 of these came to no usable end. An earlier best structure at each such charge was also relaxed further in PBEsol, towards a tolerance of 0.2 meV. Where PBEsol left other forms near the best there, the lowest few were relaxed in r²SCAN+rVV10 too. Last, eleven in PBEsol began from the best structure of a nearby charge. That stage, with its finds carried to nearby charges, lowered the first supercell's own state by 0.13 eV at −1 and 0.48 eV at −2. Since the first supercell's size can decide between close structures, six more of them, at charges of +1 and −1, were relaxed in r²SCAN+rVV10 in a larger one too. So was one that came of relaxing a winner's structure at a nearby charge in the first supercell, at a charge of −2. For the charge −1 such a structure lies 0.16 eV (7% of HSE06's gap) below the earlier choice there, and 0.17 eV above it in the first supercell. It takes that one's place in both cells. Of those, three gave no usable comparison. A structure that was replaced didn't go on to the hybrids, in which it could be the lower.", "Only its likeliest places and some random ones were calculated, so a lower one may have been missed.", "A guest that takes a host atom's site, and leaves that atom between the others, can count as this defect too, but the search often misses such forms. The values aren't compared with those of the two as separate defects, which may cost less.", "Only the nearest neighbours are listed, so longer bonds may be left out.", "Every value leaves out spin–orbit coupling, which in r²SCAN+rVV10 narrows the host's gap by 0.02 eV (1%). It is strong in the 5d shell of Au, so any level or spin that involves that shell is less sure.", "The host was relaxed with its symmetry kept. On a coarser k-mesh that both codes took, VASP's gap with the supercell's PAW files differs from our DFT code's in HSE06 by −0.019 eV (−0.8%), and in DD-RSH-CAM by −0.036 eV (−1.5%).", "DD-RSH-CAM's share of exact exchange comes from the electronic permittivity in r²SCAN, and wasn't made self-consistent. Fitted to the screening in the random-phase approximation on r²SCAN's bands, its inverse range is 1.19 Å⁻¹.", "The search can still miss a lower structure. In 91 settled defects of a random sample, twelve further random starting structures at each charge that they held lowered the least energy at some Fermi level by over 0.1 eV in 11, in r²SCAN's first supercell. The median of those falls was 0.4 eV (17% of the gap), and the largest 1.9 eV. Counting unstable charges too, 27 of 424 states fell by over 0.1 eV. This record's search had one more round than was tested there, and how often that still misses a structure wasn't measured.", "At a charge of −1 and −2, the search's last stage replaced its earlier state, for a gain of under 0.5 eV. That earlier state could still be the lower in a larger supercell or a hybrid.", "To scale any error here, 0.1 eV is 4.4% of this crystal's gap in HSE06. The tests and other runs of ours that the methods' notes cite mostly used earlier builds of the programs."], "on r²SCAN+rVV10": ["Aligned by the mean electrostatic potential, HSE06's valence-band top lies 0.23 eV below r²SCAN+rVV10's, and its conduction-band bottom 0.24 eV above r²SCAN+rVV10's, whose gap is 1.80 eV with the supercell's settings. Unless it is said below, a deep level stays put while those edges move, so its depth changes by that edge's shift.", "With r²SCAN+rVV10, VASP also relaxed the states that are stable or nearly so in a larger supercell, of 96 atoms whose images lie 14.4 Å apart, and corrected them likewise. That changed their energies by +0.12 eV at +2, +0.02 eV at +1, 0.00 eV at 0 and −0.10 eV at −1. One more state was run in that cell, but at a charge of −2, a carrier that was held in the first cell didn't stay localised there by our test, which can be too strict, so its energy is less sure. The results include those changes, while the structures and the relaxation that follows a capture are the first cell's. Any other charge takes the change of the nearest one that was repeated, or of that one's earlier structure where the larger cell chose another. Counting from the valence-band top, and with the structures that the larger cell chose, the first cell alone gave (+1/−1) at 1.89 eV; (−1/−2) at 1.90 eV. Not all of that is settled. A still larger cell might move (−1/−2) by up to as much again, either way.", "The level (+1/−1) takes more than one electron at once (negative U), and there the charge 0 lies 0.30 eV higher.", "At a charge of +1, it has 2 As at 2.47 Å and 1 Se at 2.53 Å.", "From its element at 0 K, whatever else that would form, it costs 0.03 eV less.", "The following capture's numbers are only for information, and aren't settled, since a carrier has a wide orbital, which so small a cell confines. At a charge of −1 the defect can capture a hole from the valence-band top, which frees 1.53 eV. The atoms then rearrange, by 41.1 amu^½ Å in mass-weighted distance. An atom moves by 1.5 Å or more, even to the nearest copy of the final structure. Any error in HSE06's gap passes into these energies. So this capture's relaxation may include a step from one well to another, which one pair of parabolas doesn't describe, and no phonon energy, Huang–Rhys factor, barrier or width is given. This capture is at the level (0/−1), 1.53 eV above the valence-band top and 0.74 eV below the conduction-band bottom. That isn't among the levels above, since the state at a charge of 0 misses being stable by 0.30 eV where it comes nearest. In that state, with one unpaired electron, it has 2 As at 2.49 Å and 2 Se at 2.54 to 2.95 Å.", "Where Au has a partly filled d or f shell, its levels are less sure, since r²SCAN misplaces such a shell. The search stops at a charge of −2, though the defect may have room for more electrons. So a level may be missing, and the formation energy too high where the Fermi level is high. Runs beyond it were made, but some didn't settle or moved atoms too far out for this cell.", "At a charge of −2 the last electron lies on the host, is repelled by the defect, and is bound by less than the conduction-band bottom moves from r²SCAN to HSE06, so that charge isn't counted. Whether a charge more negative than −1 is stable isn't known, since that turns on an energy that this method can't give.", "These numbers aren't settled, and are only for information. With the Fermi level at the valence-band top, the formation energy came out at 5.67 eV at a charge of −2. Counted from the valence-band top, the runs put the level (−1/−2) at 2.23 eV.", "With the Fermi level less than 0.21 eV above the valence-band top its energy is below zero, so it would form until it had pushed the Fermi level back.", "At a charge of +2, where it isn't stable, the last carriers may be the band's own, which only so small a cell holds near the defect.", "The chemical potentials rest on energies at 0 K in r²SCAN+rVV10, by our DFT code, of the elements, the host and any competing phases, each relaxed within its symmetry and searched for lower magnetic states in small cells. Those phases were picked from lists of known and predicted crystals by earlier calculations and learned potentials' estimates, so one may have been missed. Unmeasured cells that seem to be only the host with a little of the guest weren't counted.", "The potentials depend on a compound of which our lists have no measured structure. If it isn't really so stable, the defect would usually cost less."], "on HSE06": ["Our DFT code then relaxed the perfect cell and six of the defect's structures in HSE06, on the same lattice but without dispersion forces. The perfect cell's atoms moved by up to 0.03 Å, which gained 0.04 eV, and the defect's structures were given the same moves beforehand. The valence-band top and the gap of 2.29 eV are HSE06's by our DFT code for the crystal's own cell, whose atoms were relaxed likewise, but on a k-mesh and with its symmetry kept. That widened the gap by 0.02 eV.", "At each structure's end our DFT code searched for a lower electronic state, with the net spin free. The atoms were held in that search, so it can miss a state that is lower only once they have moved. For the states that count it found none more than 0.03 eV lower.", "With r²SCAN+rVV10, VASP also relaxed the states that are stable or nearly so in a larger supercell, of 96 atoms whose images lie 14.4 Å apart, and corrected them likewise. That changed their energies by +0.12 eV at +2, +0.02 eV at +1, 0.00 eV at 0 and −0.10 eV at −1. One more state was run in that cell, but at a charge of −2, a carrier that was held in the first cell didn't stay localised there by our test, which can be too strict, so its energy is less sure. HSE06 wasn't run in that cell, and its energies at those charges are given the same changes. A still larger cell might move a level by up to as much again, either way. Any other charge takes the change of the nearest one that was repeated, or of that one's earlier structure where the larger cell chose another.", "It takes more than one electron at once (negative U), and there the charge 0 lies 0.12 eV higher.", "Counting from the valence-band top, the study from r²SCAN+rVV10's energies, in HSE06's gap of 2.27 eV on r²SCAN's structure, has (+1/−1) at 1.83 eV; (−1/−2) at 2.23 eV. Not all of that study's levels are settled.", "At a charge of +1, it has 2 As at 2.49 Å and 2 Se at 2.54 to 3.02 Å.", "The defect's own relaxation in HSE06 gained 0.04 eV at +3, 0.02 eV at +2, 0.03 eV at +1, 0.02 eV at 0, 0.02 eV at −1 and 0.04 eV at −2.", "The following capture's numbers are only for information, and aren't settled, since one of its two states isn't counted as stable. At a charge of −1 the defect can capture a hole from the valence-band top, which frees 1.82 eV. Of that relaxation, 0.04 eV is the correction for the cell's size, mostly for the ions' polarisation beyond it. The motion and its forces are only those within the cell. An atom moves by 1.5 Å or more, even to the nearest copy of the final structure. Any error in HSE06's gap passes into these energies. So this capture's relaxation may include a step from one well to another, which one pair of parabolas doesn't describe, and no phonon energy, Huang–Rhys factor, barrier or width is given. This capture is at the level (0/−1), 1.82 eV above the valence-band top and 0.47 eV below the conduction-band bottom. That isn't among the levels above, since the state at a charge of 0 misses being stable by 0.12 eV where it comes nearest. In that state, with one unpaired electron, it has 2 As at 2.51 Å and 2 Se at 2.54 to 2.98 Å.", "Where Au has a partly filled d or f shell, its levels are less sure, since its starting structures and spins come from semilocal functionals, and a hybrid too can misplace such a shell. The search stops at a charge of −2, though the defect may have room for more electrons. So a level may be missing where the Fermi level is high. Runs beyond it were made, but some didn't settle or moved atoms too far out for this cell."], "on DD-RSH-CAM": ["Our DFT code then relaxed the perfect cell and six of the defect's structures in DD-RSH-CAM, on the same lattice but without dispersion forces. The perfect cell's atoms moved by up to 0.02 Å, which gained 0.03 eV, and the defect's structures were given the same moves beforehand. The valence-band top and the gap of 2.46 eV are DD-RSH-CAM's by our DFT code for the crystal's own cell, whose atoms were relaxed likewise, but on a k-mesh and with its symmetry kept. That widened the gap by 0.01 eV. DD-RSH-CAM's share of exact exchange falls from 100% at short range to 12% at long range, which is the inverse of the crystal's electronic permittivity, and is half way between at 0.4 Å.", "A charge of −2 isn't counted, since in r²SCAN the last carrier at −2 lies on the host, and is repelled by the defect.", "At each structure's end our DFT code searched for a lower electronic state, with the net spin free. The atoms were held in that search, so it can miss a state that is lower only once they have moved. For the states that count it found none more than 0.03 eV lower.", "With r²SCAN+rVV10, VASP also relaxed the states that are stable or nearly so in a larger supercell, of 96 atoms whose images lie 14.4 Å apart, and corrected them likewise. That changed their energies by +0.12 eV at +2, +0.02 eV at +1, 0.00 eV at 0 and −0.10 eV at −1. One more state was run in that cell, but at a charge of −2, a carrier that was held in the first cell didn't stay localised there by our test, which can be too strict, so its energy is less sure. DD-RSH-CAM wasn't run in that cell, and its energies at those charges are given the same changes. A still larger cell might move a level by up to as much again, either way. Any other charge takes the change of the nearest one that was repeated, or of that one's earlier structure where the larger cell chose another.", "As the Fermi level rises through the gap, the defect's charge seems to go from +1 to −1, then −2. (+1/−1) lies 2.06 eV above the valence-band top and 0.40 eV below the conduction-band bottom. It takes more than one electron at once, but there the charge 0 lies 0.08 eV higher, so near that a negative U isn't shown. (−1/−2) isn't settled, and came out 2.38 eV above the valence-band top and 0.08 eV below the conduction-band bottom.", "Counting from the valence-band top, the study from r²SCAN+rVV10's energies, in HSE06's gap of 2.3 eV, has (+1/−1) at 1.83 eV; (−1/−2) at 2.23 eV. That puts (+1/−1) 0.44 eV and (−1/−2) 0.04 eV below HSE06's conduction-band bottom. Not all of that study's levels are settled.", "At a charge of +1, it has 2 As at 2.50 Å and 2 Se at 2.56 to 3.02 Å.", "At a charge of +3 it can rearrange, but the best such structure that was found misses being stable by 0.11 eV where it comes nearest: it has 3 As at 2.46 to 2.61 Å and 1 Se at 2.65 Å.", "The defect's own relaxation in DD-RSH-CAM gained 0.03 eV at +3, 0.02 eV at +2, 0.03 eV at +1, 0.03 eV at 0, 0.03 eV at −1 and 0.04 eV at −2.", "The following capture's numbers are only for information, and aren't settled, since one of its two states isn't counted as stable. At a charge of −1 the defect can capture a hole from the valence-band top, which frees 1.98 eV. The atoms then rearrange, by 40.8 amu^½ Å in mass-weighted distance, and give 1.10 eV to phonons, so the emission peaks at 0.88 eV. Of that relaxation, 0.04 eV is the correction for the cell's size, mostly for the ions' polarisation beyond it. The motion and its forces are only those within the cell. An atom moves by 1.5 Å or more, even to the nearest copy of the final structure. Any error in DD-RSH-CAM's gap passes into these energies. So this capture's relaxation may include a step from one well to another, which one pair of parabolas doesn't describe, and no phonon energy, Huang–Rhys factor, barrier or width is given. This capture is at the level (0/−1), 1.98 eV above the valence-band top and 0.48 eV below the conduction-band bottom. That isn't among the levels above, since the state at a charge of 0 misses being stable by 0.08 eV where it comes nearest. In that state, with one unpaired electron, it has 2 As at 2.52 Å and 2 Se at 2.56 to 2.99 Å.", "Where Au has a partly filled d or f shell, its levels are less sure, since its starting structures and spins come from semilocal functionals, and a hybrid too can misplace such a shell. That near the conduction-band bottom, and at so high a charge, (−1/−2) may not lie in the gap at all, given the error of the correction for the cell's size. The search stops at a charge of −2, though the defect may have room for more electrons. So a level may be missing where the Fermi level is high. Runs beyond it were made, but some didn't settle or moved atoms too far out for this cell."]}, "run_times": ["HSE06 single point, with a search for lower states, in our DFT code, 2 runs (48 to 49 atoms): 196 to 310 s each on 8 vCPUs (AMD EPYC, Intel Xeon).", "HSE06 relaxation, with a search for lower states, in our DFT code, 8 runs (48 to 49 atoms): 197 to 1,303 s each on 8 vCPUs (AMD EPYC, Intel Xeon).", "HSE06 band edges of the host in our DFT code, 2 runs (24 atoms): 40 to 102 s each on 16 vCPUs (AMD EPYC, Intel Xeon).", "HSE06 relaxation of the host's own cell in our DFT code (24 atoms): 262 s on 8 vCPUs (Intel Xeon).", "DD-RSH-CAM single point, with a search for lower states, in our DFT code, 2 runs (48 to 49 atoms): 298 to 390 s each on 8 vCPUs (AMD EPYC, Intel Xeon).", "DD-RSH-CAM relaxation, with a search for lower states, in our DFT code, 8 runs (48 to 49 atoms): 309 to 3,630 s each on 8 vCPUs (AMD EPYC, Intel Xeon).", "DD-RSH-CAM band edges of the host in our DFT code, 2 runs (24 atoms): 138 to 154 s each on 16 vCPUs (Intel Xeon).", "DD-RSH-CAM relaxation of the host's own cell in our DFT code (24 atoms): 362 s on 8 vCPUs (Intel Xeon).", "HSE06 single point of a reference in our DFT code (1 atoms): 9 s on 8 vCPUs (AMD EPYC).", "r²SCAN+rVV10 single point, with a search for lower states, in our DFT code, 4 runs (48 to 49 atoms): 36 to 157 s each on 8 vCPUs (AMD EPYC, Intel Xeon).", "r²SCAN+rVV10 single point of a reference in our DFT code (1 atoms): 4 s on 8 vCPUs (AMD EPYC)."]}